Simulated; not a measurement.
{"formula": "Li3AlF6", "space_group": "Pna2_1", "property": "lattice thermal conductivity", "of": {"temperature_K": 600}, "method": {"name": "the phonons' Boltzmann equation with three-phonon, four-phonon and isotope scattering, and wave-like tunnelling between branches, on forces from r²SCAN", "program": "The DFT code, phono3py 4.13 and FourPhonon 1.3, with our own scripts for the force constants", "known_error": "In our tests near 300 K, some in PBEsol, crystals that were too anharmonic for this method or had imaginary modes came out at 0.3 to 4 times the measured value."}, "notes": ["The crystal is taken as perfectly ordered, and any mixing of its elements on one kind of site, as in a solid solution, would usually lower the conductivity, and greatly if their masses differ widely.", "An element's sites are numbered in the order in which the structure lists them.", "Wavevectors q are in the reciprocal axes of the conventional cell.", "The remaining notes are on the crystal's structure and ground state.", "The gap of a halide in r²SCAN is typically 25 to 35% too narrow, by our tests."], "caution": "Some of these results are doubtful; see the notes after them.", "values": {"conductivity_W_per_m_K": null}, "structure": {"cell": {"a": 9.433, "b": 8.188, "c": 4.853}, "sites": [["Li", "4a", 0.1041, 0.0474, 0], ["Li", "4a", 0.1253, 0.6452, 0.4892], ["Li", "4a", 0.1464, 0.4517, 0.994], ["Al", "4a", 0.1285, 0.2597, 0.496], ["F", "4a", 0.0127, 0.4101, 0.6645], ["F", "4a", 0.0241, 0.257, 0.1847], ["F", "4a", 0.0279, 0.0971, 0.6445], ["F", "4a", 0.2255, 0.4334, 0.356], ["F", "4a", 0.237, 0.2659, 0.8009], ["F", "4a", 0.2458, 0.1173, 0.3221]], "relaxed_in": "r²SCAN", "starting_structure": "a calculated one from the Materials Project"}, "ground_state": {"method": "r²SCAN", "program": "dft", "energy_above_hull_meV_per_atom": 0, "magnetic_order": "none"}, "notes_on_the_results": {"notes": ["The conductivity isn't settled, since at 600 K the calculated widths of its phonons are on average 13.7% of their frequencies, and we trust this perturbation theory only up to 8%. Without four-phonon scattering, whose calculated rates are unsure once they are so high, the mean width would be 7.8%. The fitted force constants give no imaginary phonon.", "The solution itself came to 1.85 W/(m K), as a mean over directions. That and the figures below may be far off, and count as no values. In our tests, crystals that were too anharmonic mostly came out at 0.4 to 0.9 times their measured conductivities, but CuI at 4 times. The force constants were fitted to the forces in 70 randomly displaced supercells, with Born charges found by perturbation theory with r²SCAN.", "By direction, the solution came to 1.58 W/(m K) along a, 1.88 along b and 2.10 along c.", "The heat capacity is 4.13 MJ/(m³ K). In displacements as large as classical thermal motion's, the cubic forces are 26% of the harmonic ones. The strongest bonds set that figure, which says little of a loosely held atom. Over all the modes, most of which carry little heat, the phonons' widths are on average 13.7% of their frequencies, and would be 7.8% without four-phonon scattering. Four-phonon collisions make 22% of the scattering of those that carry the heat.", "Half of the heat is carried by phonons below 68 cm⁻¹, and nine tenths below 341, in a spectrum that reaches 734. Half is carried by free paths of over 4.1 nm, in modes that hold 0.56% of the heat capacity. Half is carried by phonons that are faster than 3.2 km/s, and half by those that live longer than 1.2 ps. These medians follow whichever modes still carry the heat, so more scattering can raise them.", "By frequency, in steps of 100 cm⁻¹ from zero, the shares of the heat are 73, 14, 1, 3, 2 and 2%, with 4% above 600. By branch, counted from the lowest at each wavevector, the first 6 carry 22, 30, 16, 3, 5 and 2%, and the other 114 together 23%.", "These are the 8 modes with the largest shares of the heat on this mesh of 105 wavevectors, each with its number of equivalent wavevectors, its frequency, speed and lifetime, and their joint share: branch 3 at q = (0, 1/5, 0), ×2, 53 cm⁻¹, 6.3 km/s, 2.9 ps, 5.0%; branch 2 at q = (0, 1/5, 0), ×2, 32 cm⁻¹, 3.9 km/s, 6.4 ps, 4.3%; branch 2 at q = (1/3, 0, 1/7), ×4, 58 cm⁻¹, 3.5 km/s, 3.1 ps, 4.3%; branch 3 at q = (0, 0, 1/7), ×2, 69 cm⁻¹, 6.6 km/s, 1.5 ps, 3.9%; branch 2 at q = (0, 0, 1/7), ×2, 38 cm⁻¹, 3.8 km/s, 4.2 ps, 3.6%; branch 2 at q = (1/3, 1/5, 1/7), ×8, 65 cm⁻¹, 3.4 km/s, 1.4 ps, 3.2%; branch 1 at q = (1/3, 1/5, 1/7), ×8, 59 cm⁻¹, 3.2 km/s, 1.6 ps, 3.2%; branch 1 at q = (1/3, 1/5, 0), ×4, 48 cm⁻¹, 3.2 km/s, 2.6 ps, 3.0%. The modes nearest Γ also stand for the longer waves that the mesh misses, so their shares, and those of the lowest frequencies, depend on the mesh. The four-phonon rates are sampled at random, so the lifetime and share of a mode that is scattered mostly that way can be far off.", "It would be 11% higher without four-phonon scattering, the same with one isotope of each element, and the same by relaxation times, which treat every collision as resisting the flow. Tunnelling between modes gives 65% of it, or 1.2 W/(m K), which is left out of the shares of the heat above. Our own correction for the longest sound waves, which phono3py's mesh samples poorly, gives 7% of the conductivity. In grains of 100 nm, whose walls scatter every phonon, it is 1.81 W/(m K), or 98% as much. That includes 1.2 W/(m K) of tunnelling, which was calculated again with the walls' scattering added to the modes' widths. Of the heat in those grains, tunnelling aside, half is carried below 72 cm⁻¹ and nine tenths below 363, and the lowest three branches carry 65%. With tunnelling, the conductivity within such a grain is 1.56 W/(m K) along a, 1.82 along b and 2.06 along c. Tunnelling isn't calculated again for the mean values without four-phonon scattering and with one isotope of each element, but is held at 1.2 W/(m K).", "By the fitted force constants, the lowest optical mode at Γ is 85 cm⁻¹, with 82% of its kinetic energy on F (30% on F5 and 23% on F6) and 11% on Al; and the lowest mode of the waves that double the cell, at q = (1/2, 0, 0), is 55 cm⁻¹, moving the atoms mostly along c, with 72% of its kinetic energy on F (13% on F3 and 12% on F5), 16% on Al and 12% on Li. A mode can be low because its atoms are heavy, so these shares needn't show which atom is held most loosely.", "At 600 K its phonons are strongly damped. Heat then also shifts their frequencies, which is left out, and can change the value by a third or more.", "A separate calculation of its harmonic spectrum, by frozen waves, found no imaginary mode at its own wavevectors."]}, "run_times": {"this_property": ["Drawing of randomly displaced supercells: 5 s on 4 vCPUs (AMD EPYC).", "r²SCAN single point, 74 runs: from 5 s (200 atoms, 1 k-point) to 44 s (200 atoms, 4 k-points) on 16 vCPUs, summing to 23 min.", "r²SCAN DFPT permittivity and Born charges with their ground state (40 atoms, 45 k-points, further k-points of its own for the field's response): 13 s on 16 vCPUs (AMD EPYC).", "phono3py and FourPhonon, phonon Boltzmann transport with three-phonon scattering and randomly sampled four-phonon processes, after a fit of force constants to given forces (40 atoms, 105 three-phonon q-points): 15 min on 16 vCPUs (AMD EPYC).", "Together these used 10 vCPU-hours."]}}